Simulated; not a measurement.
{"series": "A free film of antipolar orthorhombic (Pbca) HfO2 with (201) faces, at its crystal's own lattice, bare", "what_changes": "the thickness", "about": "These values are gathered from the members' own records, and the series may have further members that aren't given here. A pair of members is compared in the methods that have both. The methods disagree on it if two put it in opposite orders, each by more than any stated margin, and it's otherwise too close to tell if one is within that margin. Signs are counted likewise. A percentage is null where the mean size is within the margin. Agreement between methods doesn't show that they're right.", "quantities": [{"quantity": "the mean surface energy of its two faces, in J/m²", "methods_and_checks": ["Single points, in VASP unless another code is named, on r²SCAN+rVV10 structures that the learned potential PET-MAD searched, at 0 K with static nuclei. One-shot HSE06 is HSE06's energy and levels on r²SCAN+rVV10's orbitals, without self-consistency. r²SCAN+rVV10's bare surface energies, as means over Wulff shapes, against 17 measured on oxides, nearly all by calorimetry on powders: 28% off on average (our mark is 25%), and 7 are too large in size; the changes between them are 79% off (mark 50%), and 37 of 49 go the right way. This missed our marks. The measurements disagree too: monoclinic ZrO2 has 3.45 J/m² by its heat of solution (Radha et al., 2009), and 1.93 by that of adsorbing water (Drazin and Castro, 2015). r²SCAN+rVV10's shifts of the outer atoms, against 18 from diffraction on TiO2, Al2O3, MgO and ZnO: 64% off on average (our mark is 40%), and 12 are too large in size; 16 of 18 have the right sign. This missed our marks. A search with twice the effort, from another seed, found a lower form, by over 0.02 J/m², in 0 of 40 bare films that keep their phase. The largest gain was 0.00 J/m², or 0% of their mean surface energy. The records give the forms so found, but a film with no such start may have missed as much."], "members": [{"member": "3 layers", "note": "A film that we count as having left this phase is 0.35 J/m² lower in r²SCAN+rVV10. Any faces with which it leaves its phase are passed over, so its faces needn't be those that it has at other thicknesses. It was cut through a plane of cations, which left at least one face grooved or stepped, with its outer plane only partly filled. Its layers here are equal groups of cations in order of their heights as cut, and one may span two planes. It's so thin that our marks say little about its phase. Its cut leaves two unlike faces.", "r²SCAN+rVV10": 2.102, "r²SCAN": 1.834, "PBEsol": 1.716, "LDA": 1.989, "one-shot HSE06": 1.65, "HSE06": 1.644}, {"member": "5 layers", "note": "A film that we count as having left this phase is 0.03 J/m² lower in r²SCAN+rVV10.", "r²SCAN+rVV10": 1.989, "r²SCAN": 1.731, "PBEsol": 1.606, "LDA": 1.85, "one-shot HSE06": 1.589}, {"member": "7 layers", "r²SCAN+rVV10": 1.973, "r²SCAN": 1.719, "PBEsol": 1.596, "LDA": 1.839, "one-shot HSE06": 1.584}, {"member": "8 layers", "r²SCAN+rVV10": 1.99, "r²SCAN": 1.734, "PBEsol": 1.61, "LDA": 1.853, "one-shot HSE06": 1.597}, {"member": "12 layers", "r²SCAN+rVV10": 1.987, "r²SCAN": 1.727, "PBEsol": 1.606, "LDA": 1.851, "one-shot HSE06": 1.588}], "agreement": {"margin": 0.02, "all methods": {"on_each_member's_sign": {"agree": 5, "disagree": 0}, "on_each_pair's_order": {"agree": 4, "disagree": 0, "too_close_to_tell": 6}}, "r²SCAN against r²SCAN+rVV10": {"on_each_member's_sign": {"agree": 5, "disagree": 0}, "on_each_pair's_order": {"agree": 4, "disagree": 0, "too_close_to_tell": 6}, "mean_difference": -0.259, "mean_absolute_difference_as_percent_of_the_mean_size": 12.9, "mean_absolute_difference_in_changes_between_members_as_percent_of_their_mean_size": 12.3}, "PBEsol against r²SCAN+rVV10": {"on_each_member's_sign": {"agree": 5, "disagree": 0}, "on_each_pair's_order": {"agree": 4, "disagree": 0, "too_close_to_tell": 6}, "mean_difference": -0.381, "mean_absolute_difference_as_percent_of_the_mean_size": 19.0, "mean_absolute_difference_in_changes_between_members_as_percent_of_their_mean_size": 8.0}, "LDA against r²SCAN+rVV10": {"on_each_member's_sign": {"agree": 5, "disagree": 0}, "on_each_pair's_order": {"agree": 4, "disagree": 0, "too_close_to_tell": 6}, "mean_difference": -0.132, "mean_absolute_difference_as_percent_of_the_mean_size": 6.6, "mean_absolute_difference_in_changes_between_members_as_percent_of_their_mean_size": 21.1}, "one-shot HSE06 against r²SCAN+rVV10": {"on_each_member's_sign": {"agree": 5, "disagree": 0}, "on_each_pair's_order": {"agree": 4, "disagree": 0, "too_close_to_tell": 6}, "mean_difference": -0.407, "mean_absolute_difference_as_percent_of_the_mean_size": 20.2, "mean_absolute_difference_in_changes_between_members_as_percent_of_their_mean_size": 51.0}}}, {"quantity": "the film's energy over the compound's usual crystal, in meV per cation", "methods_and_checks": ["Single points, in VASP unless another code is named, on r²SCAN+rVV10 structures that the learned potential PET-MAD searched, at 0 K with static nuclei. One-shot HSE06 is HSE06's energy and levels on r²SCAN+rVV10's orbitals, without self-consistency. r²SCAN+rVV10's bare surface energies, as means over Wulff shapes, against 17 measured on oxides, nearly all by calorimetry on powders: 28% off on average (our mark is 25%), and 7 are too large in size; the changes between them are 79% off (mark 50%), and 37 of 49 go the right way. This missed our marks. The measurements disagree too: monoclinic ZrO2 has 3.45 J/m² by its heat of solution (Radha et al., 2009), and 1.93 by that of adsorbing water (Drazin and Castro, 2015). r²SCAN+rVV10's shifts of the outer atoms, against 18 from diffraction on TiO2, Al2O3, MgO and ZnO: 64% off on average (our mark is 40%), and 12 are too large in size; 16 of 18 have the right sign. This missed our marks. A search with twice the effort, from another seed, found a lower form, by over 0.02 J/m², in 0 of 40 bare films that keep their phase. The largest gain was 0.00 J/m², or 0% of their mean surface energy. The records give the forms so found, but a film with no such start may have missed as much."], "members": [{"member": "3 layers", "note": "A film that we count as having left this phase is 0.35 J/m² lower in r²SCAN+rVV10. Any faces with which it leaves its phase are passed over, so its faces needn't be those that it has at other thicknesses. It was cut through a plane of cations, which left at least one face grooved or stepped, with its outer plane only partly filled. Its layers here are equal groups of cations in order of their heights as cut, and one may span two planes. It's so thin that our marks say little about its phase. Its cut leaves two unlike faces.", "r²SCAN+rVV10": 1641.4, "r²SCAN": 1455.7, "PBEsol": 1362.9, "LDA": 1559.6, "one-shot HSE06": 1326.6, "HSE06": 1323.0}, {"member": "5 layers", "note": "A film that we count as having left this phase is 0.03 J/m² lower in r²SCAN+rVV10.", "r²SCAN+rVV10": 942.5, "r²SCAN": 843.4, "PBEsol": 783.8, "LDA": 882.9, "one-shot HSE06": 790.5}, {"member": "7 layers", "r²SCAN+rVV10": 674.8, "r²SCAN": 611.0, "PBEsol": 568.7, "LDA": 635.4, "one-shot HSE06": 579.3}, {"member": "8 layers", "r²SCAN+rVV10": 598.2, "r²SCAN": 544.4, "PBEsol": 507.0, "LDA": 563.6, "one-shot HSE06": 517.8}, {"member": "12 layers", "r²SCAN+rVV10": 406.2, "r²SCAN": 376.4, "PBEsol": 351.2, "LDA": 385.1, "one-shot HSE06": 362.4}], "agreement": {"margin": 3.0, "all methods": {"on_each_member's_sign": {"agree": 5, "disagree": 0}, "on_each_pair's_order": {"agree": 10, "disagree": 0}}, "r²SCAN against r²SCAN+rVV10": {"on_each_member's_sign": {"agree": 5, "disagree": 0}, "on_each_pair's_order": {"agree": 10, "disagree": 0}, "mean_difference": -86.4, "mean_absolute_difference_as_percent_of_the_mean_size": 10.1, "mean_absolute_difference_in_changes_between_members_as_percent_of_their_mean_size": 12.7}, "PBEsol against r²SCAN+rVV10": {"on_each_member's_sign": {"agree": 5, "disagree": 0}, "on_each_pair's_order": {"agree": 10, "disagree": 0}, "mean_difference": -138.0, "mean_absolute_difference_as_percent_of_the_mean_size": 16.2, "mean_absolute_difference_in_changes_between_members_as_percent_of_their_mean_size": 18.3}, "LDA against r²SCAN+rVV10": {"on_each_member's_sign": {"agree": 5, "disagree": 0}, "on_each_pair's_order": {"agree": 10, "disagree": 0}, "mean_difference": -47.3, "mean_absolute_difference_as_percent_of_the_mean_size": 5.5, "mean_absolute_difference_in_changes_between_members_as_percent_of_their_mean_size": 5.2}, "one-shot HSE06 against r²SCAN+rVV10": {"on_each_member's_sign": {"agree": 5, "disagree": 0}, "on_each_pair's_order": {"agree": 10, "disagree": 0}, "mean_difference": -137.0, "mean_absolute_difference_as_percent_of_the_mean_size": 16.1, "mean_absolute_difference_in_changes_between_members_as_percent_of_their_mean_size": 21.8}}}, {"quantity": "the film's gap, in eV", "methods_and_checks": ["Single points, in VASP unless another code is named, on r²SCAN+rVV10 structures that the learned potential PET-MAD searched, at 0 K with static nuclei. One-shot HSE06 is HSE06's energy and levels on r²SCAN+rVV10's orbitals, without self-consistency. The crystals' ionisation energies in HSE06, one-shot or self-consistent, against 9 from photoemission on oxides and GaN: 7% off on average (our mark is 10%), and 3 are too large in size; the changes between them are 71% off (mark 50%), and 24 of 27 go the right way. This missed our marks. A search with twice the effort, from another seed, found a lower form, by over 0.02 J/m², in 0 of 40 bare films that keep their phase. The largest gain was 0.00 J/m², or 0% of their mean surface energy. The records give the forms so found, but a film with no such start may have missed as much. One-shot gaps are wider than self-consistent ones by 10% in TiO2, 32% in CeO2, and within 5% of them in our other compounds that had both."], "members": [{"member": "3 layers", "note": "A film that we count as having left this phase is 0.35 J/m² lower in r²SCAN+rVV10. Any faces with which it leaves its phase are passed over, so its faces needn't be those that it has at other thicknesses. It was cut through a plane of cations, which left at least one face grooved or stepped, with its outer plane only partly filled. Its layers here are equal groups of cations in order of their heights as cut, and one may span two planes. It's so thin that our marks say little about its phase. Its cut leaves two unlike faces.", "r²SCAN+rVV10": 2.77, "one-shot HSE06": 3.9, "HSE06": 3.69}, {"member": "5 layers", "note": "A film that we count as having left this phase is 0.03 J/m² lower in r²SCAN+rVV10.", "r²SCAN+rVV10": 3.78, "one-shot HSE06": 4.83}, {"member": "7 layers", "r²SCAN+rVV10": 4.28, "one-shot HSE06": 5.31}, {"member": "8 layers", "r²SCAN+rVV10": 4.23, "one-shot HSE06": 5.27}, {"member": "12 layers", "r²SCAN+rVV10": 4.28, "one-shot HSE06": 5.33}], "agreement": {"margin": 0.05, "all methods": {"on_each_member's_sign": {"agree": 5, "disagree": 0}, "on_each_pair's_order": {"agree": 7, "disagree": 0, "too_close_to_tell": 3}}, "one-shot HSE06 against r²SCAN+rVV10": {"on_each_member's_sign": {"agree": 5, "disagree": 0}, "on_each_pair's_order": {"agree": 7, "disagree": 0, "too_close_to_tell": 3}, "mean_difference": 1.06, "mean_absolute_difference_as_percent_of_the_mean_size": 27.4, "mean_absolute_difference_in_changes_between_members_as_percent_of_their_mean_size": 6.0}}}, {"quantity": "the crystal's ionisation energy through the film's faces, as their mean, in eV", "methods_and_checks": ["Single points, in VASP unless another code is named, on r²SCAN+rVV10 structures that the learned potential PET-MAD searched, at 0 K with static nuclei. One-shot HSE06 is HSE06's energy and levels on r²SCAN+rVV10's orbitals, without self-consistency. The crystals' ionisation energies in HSE06, one-shot or self-consistent, against 9 from photoemission on oxides and GaN: 7% off on average (our mark is 10%), and 3 are too large in size; the changes between them are 71% off (mark 50%), and 24 of 27 go the right way. This missed our marks. A search with twice the effort, from another seed, found a lower form, by over 0.02 J/m², in 0 of 40 bare films that keep their phase. The largest gain was 0.00 J/m², or 0% of their mean surface energy. The records give the forms so found, but a film with no such start may have missed as much. One-shot gaps are wider than self-consistent ones by 10% in TiO2, 32% in CeO2, and within 5% of them in our other compounds that had both."], "members": [{"member": "3 layers", "note": "A film that we count as having left this phase is 0.35 J/m² lower in r²SCAN+rVV10. Any faces with which it leaves its phase are passed over, so its faces needn't be those that it has at other thicknesses. It was cut through a plane of cations, which left at least one face grooved or stepped, with its outer plane only partly filled. Its layers here are equal groups of cations in order of their heights as cut, and one may span two planes. It's so thin that our marks say little about its phase. Its cut leaves two unlike faces.", "r²SCAN+rVV10": 7.7, "one-shot HSE06": 8.46, "HSE06": 8.48}, {"member": "5 layers", "note": "A film that we count as having left this phase is 0.03 J/m² lower in r²SCAN+rVV10.", "r²SCAN+rVV10": 6.98, "one-shot HSE06": 7.74}, {"member": "7 layers", "r²SCAN+rVV10": 6.51, "one-shot HSE06": 7.27}, {"member": "8 layers", "r²SCAN+rVV10": 6.53, "one-shot HSE06": 7.28}, {"member": "12 layers", "r²SCAN+rVV10": 6.43, "one-shot HSE06": 7.19}], "agreement": {"margin": 0.05, "all methods": {"on_each_member's_sign": {"agree": 5, "disagree": 0}, "on_each_pair's_order": {"agree": 9, "disagree": 0, "too_close_to_tell": 1}}, "one-shot HSE06 against r²SCAN+rVV10": {"on_each_member's_sign": {"agree": 5, "disagree": 0}, "on_each_pair's_order": {"agree": 9, "disagree": 0, "too_close_to_tell": 1}, "mean_difference": 0.758, "mean_absolute_difference_as_percent_of_the_mean_size": 11.1, "mean_absolute_difference_in_changes_between_members_as_percent_of_their_mean_size": 0.7}}}, {"quantity": "the mean surface stress, in N/m", "methods_and_checks": ["Single points, in VASP unless another code is named, on r²SCAN+rVV10 structures that the learned potential PET-MAD searched, at 0 K with static nuclei. One-shot HSE06 is HSE06's energy and levels on r²SCAN+rVV10's orbitals, without self-consistency. It hasn't been checked against measurements. A search with twice the effort, from another seed, found a lower form, by over 0.02 J/m², in 0 of 40 bare films that keep their phase. The largest gain was 0.00 J/m², or 0% of their mean surface energy. The records give the forms so found, but a film with no such start may have missed as much."], "members": [{"member": "3 layers", "note": "A film that we count as having left this phase is 0.35 J/m² lower in r²SCAN+rVV10. Any faces with which it leaves its phase are passed over, so its faces needn't be those that it has at other thicknesses. It was cut through a plane of cations, which left at least one face grooved or stepped, with its outer plane only partly filled. Its layers here are equal groups of cations in order of their heights as cut, and one may span two planes. It's so thin that our marks say little about its phase. Its cut leaves two unlike faces.", "r²SCAN+rVV10": 0.16}, {"member": "5 layers", "note": "A film that we count as having left this phase is 0.03 J/m² lower in r²SCAN+rVV10.", "r²SCAN+rVV10": 2.64}, {"member": "7 layers", "r²SCAN+rVV10": 3.36}, {"member": "8 layers", "r²SCAN+rVV10": 3.29}, {"member": "12 layers", "r²SCAN+rVV10": 3.32}]}]}